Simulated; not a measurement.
{"conductor": "NiAl (CsCl type)", "grain_boundary": "asymmetric 40.5° boundary (5 -14 3)/(-5 -13 6) (Σ23)", "series": ["Asymmetric high-angle grain boundaries in NiAl (CsCl type)", "The asymmetric 40.5° boundary (5 -14 3)/(-5 -13 6) (Σ23) in cubic conductors"], "method_of_the_energies": "Plane-wave PAW DFT in our DFT code, at 0 K, without vibrations or spin–orbit coupling. The periodic cell has 320 atoms, and two boundaries about 15 Å apart, which an inversion makes alike. r²SCAN relaxed its atoms (to 0.015 eV/Å, on a coarser mesh, and without the program's test for saddles) and its third vector. The energies are single points on a mesh of 18 k-points in the whole zone, in a single layer along the normal, with a Gaussian smearing of 0.15 eV extrapolated to none, and with the search for lower electronic states on. Those in PBEsol and RPBE are on r²SCAN's structures, scaled evenly to each method's own bulk volume. The plane waves fade out smoothly around 480 eV in r²SCAN, 450 eV in PBEsol and 450 eV in RPBE. The boundary's energy is the excess over the perfect crystal, on the same k-points in the plane, so that much of their error cancels.", "method_of_the_resistance": "Landauer transmission at zero bias between two semi-infinite perfect crystals, from plane-wave PAW DFT in our DFT code, in r²SCAN, PBEsol and LAK (the meta-GGA of Lebeda, Aschebrock and Kümmel), all on one structure. The junction's potential comes from a slab of 478 atoms, with about 15 Å or more of each crystal, k-points that span 38 Å or more, a Gaussian smearing of 0.1 eV and no search for lower electronic states. Each crystal's potential comes from a bulk run of its own. The plane waves fade out smoothly around 480 eV in r²SCAN, 360 eV in PBEsol and 570 eV in LAK. The conductance per area, G, is averaged over the electrons' energies at 300 K, with the atoms at rest, and is summed over 42 inequivalent k-points in r²SCAN, on a fixed mesh of 10×8. With G₁ and G₂ the perfect crystals' ballistic conductances, the specific resistance is 1/G − (1/G₁ + 1/G₂)/2, a formula that takes the arriving electrons' directions to be randomised. 1 fΩ m² is 10⁻¹⁵ Ω m². The junction is one boundary of the periodic cell, cut midway to the next on each side, and not relaxed again. The program's second, refined self-consistent run was left out.", "structure_found_by": "Learned potentials only proposed the structures. 4 independent searches, and one more from their best, made 12,405 trials on the learned NEP89 and PET-MAD-XS, many with annealing, that varied the grains' slide and the boundary's number of atoms, and exchanged unlike atoms, at the crystal's own composition. The learned PET-MAD ranked the best, and another learned potential annealed the lowest again. r²SCAN relaxed 16 candidates, and this is the lowest that ended soundly, as the relaxation's mesh ranked them. No larger repeat was tried, and the search kept the boundary to a layer about 10 Å thick.", "tests": "These tests began from our usual meshes, which have a single layer of k-points along the normal. We tested one randomly drawn high-angle boundary in each of nine conductors, in r²SCAN. Grains about 1.7 times as thick changed the energy by at most 3%. Outside MoSi2, they changed the resistance by 4% in Cu and by under 2% in the rest. In six, 18 Å of each crystal in place of 11, and a finer sum over k-points, each changed the resistance by under 1%. MoSi2's changed by 7% with a longer slab and by 2% with a finer sum. Searches twice as long, from other seeds, changed the energy by at most 1.9% for eight boundaries in elemental metals and eight in compounds, but two of their resistances by 5 and 9%. For one boundary each in CoAl, RhAl, IrAl, NiSi and NiSi2, 22 Å of each crystal in place of 15 changed the resistance by at most 0.4%, though a crystal's potential had strayed by up to 0.5 eV. On 15 ordered grain boundaries in 11 conductors, 25 Å of each crystal in the slab changed the resistance by at most 0.5%. As a second code, SIESTA with TBtrans repeated 21 of our smaller general boundaries and faults in PBEsol, on the same structures and by the same formula. Of those, 9 had guests, and all were drawn at random. Our DFT code's whole resistance differed from SIESTA's by a median 0.9%, and by at most 19%.", "lab_check": "We found no usable measurement of the resistance of a boundary or fault in such a compound. On elemental metals' clean boundaries this method missed its lab check, as in earlier studies, since real polycrystals resisted up to several times as much. These energies haven't been compared with measurements.", "geometry": {"chosen": "At random, from the boundaries with unlike planes on the two sides that fit a small periodic cell, are turned by over 15° and lie over 10° from a symmetric one, leaving out those near Σ3 to Σ11. It stands for a general boundary, but isn't a draw from a real film's.", "lower grain": {"plane": "(5 -14 3)", "along_x": "[-1 -1 -3]"}, "upper grain": {"plane": "(-5 -13 6)", "along_x": "[-1 -1 -3]"}, "disorientation_deg": 40.5, "that_smallest_equivalent_rotation's_axis_from_the_boundary's_normal_deg": 90, "sigma": 23, "largest_strain_of_either_grain_in_the_plane_percent": 0.0, "r²SCAN_lattice_constants_A": [2.864, 2.864, 2.864]}, "energy_J_m2": {"r²SCAN": 1.38, "PBEsol": 1.3, "RPBE": 1.14}, "resistance": {"r²SCAN": {"specific_resistance_fOhm_m2": 0.794, "conductance_per_fOhm_m2": 0.5642, "perfect_crystal's_ballistic_conductance_per_fOhm_m2": {"lower grain": 1.01, "upper grain": 1.03}, "percent_of_channels_reflected": {"lower grain": 44.1, "upper grain": 45.4}, "percent_that_must_reflect_for_want_of_a_channel_at_the_same_wavevector_of_this_cell": {"lower grain": 3.0, "upper grain": 6.0}, "change_in_the_resistance_on_every_other_k_point_percent": -0.1}, "PBEsol": {"specific_resistance_fOhm_m2": 0.77, "conductance_per_fOhm_m2": 0.5735, "perfect_crystal's_ballistic_conductance_per_fOhm_m2": {"lower grain": 1.02, "upper grain": 1.04}, "percent_of_channels_reflected": {"lower grain": 43.5, "upper grain": 44.7}, "percent_that_must_reflect_for_want_of_a_channel_at_the_same_wavevector_of_this_cell": {"lower grain": 3.0, "upper grain": 5.0}, "change_in_the_resistance_on_every_other_k_point_percent": -0.7}, "LAK": {"specific_resistance_fOhm_m2": 0.826, "conductance_per_fOhm_m2": 0.5533, "perfect_crystal's_ballistic_conductance_per_fOhm_m2": {"lower grain": 1.01, "upper grain": 1.03}, "percent_of_channels_reflected": {"lower grain": 45.1, "upper grain": 46.4}, "percent_that_must_reflect_for_want_of_a_channel_at_the_same_wavevector_of_this_cell": {"lower grain": 3.0, "upper grain": 6.0}, "change_in_the_resistance_on_every_other_k_point_percent": 0.4}}, "its_range_across_methods_as_percent_of_their_mean": 7.1, "resistivity_that_one_such_boundary_across_a_line_every_10_nm_would_add_uOhm_cm": {"r²SCAN": 7.94, "PBEsol": 7.7, "LAK": 8.26}, "resistance_over_that_of_a_wall_that_scatters_every_electron_at_random": {"r²SCAN": 0.81, "PBEsol": 0.79, "LAK": 0.84}, "copper_by_the_same_methods": {"of": "the same boundary", "specific_resistance_fOhm_m2": {"r²SCAN": 0.198, "PBEsol": 0.197, "LAK": 0.201}, "this_one's_over_that": {"r²SCAN": 4.0, "PBEsol": 3.9, "LAK": 4.1}}, "another_form_of_this_boundary": {"about": "In r²SCAN, the highest form on which one of the searches ended, as the relaxation's mesh ranked them.", "energy_J_m2": 1.39, "specific_resistance_fOhm_m2": 0.788}, "the_boundary": {"about": "In r²SCAN, against the perfect crystal with as many atoms. An atom is disturbed if its dozen or so nearest neighbours lie, as a root mean square, over 0.25 Å from their places on either side, where one of the wrong element counts as missing.", "repeat's_area_A2": 124.4, "excess_volume_A3_per_A2": 0.35, "disturbed_atoms_per_nm2": 45.8, "thickness_of_their_layer_A": 7.3, "change_in_pairs_within_2.67_A_per_nm2": {"Al–Al": 5.6, "Al–Ni": -34.6, "Ni–Ni": 12.9}, "shortest_distances_A": {"Al–Al": {"here": 2.51, "in_the_bulk": 2.86}, "Al–Ni": {"here": 2.27, "in_the_bulk": 2.48}, "Ni–Ni": {"here": 2.35, "in_the_bulk": 2.86}}, "roomiest_hole's_distance_to_its_atoms_A": {"here": 2.06, "in_the_bulk": 1.6}}, "structure": {"repeat_in_the_plane_A": [[9.498, 0.0, 0.0], [0.8635, 13.095, 0.0]], "lower_crystal": {"fills_the_heights_below_A": -0.094, "vectors_A": [[9.498, 0.0, 0.0], [0.8635, 13.095, 0.0], [-4.3173, -4.7256, 0.1888]], "atoms_A": [["Ni", 2.59, 5.466, 0.566], ["Al", 0.432, 6.547, 0.0]]}, "atoms_between_A": [["Al", 0.432, 6.548, 0.0], ["Ni", 5.181, 6.548, 0.0], ["Al", 5.622, 1.822, 0.177], ["Ni", 0.874, 1.826, 0.181], ["Al", 2.152, 10.184, 0.378], ["Ni", 6.9, 10.194, 0.415], ["Al", 7.346, 5.457, 0.554], ["Ni", 2.6, 5.472, 0.594], ["Al", 3.031, 0.738, 0.737], ["Ni", 7.772, 0.742, 0.768], ["Al", 9.061, 9.101, 0.939], ["Ni", 4.32, 9.112, 0.972], ["Al", 4.756, 4.38, 1.121], ["Ni", 9.511, 4.389, 1.16], ["Al", 1.295, 12.751, 1.31], ["Ni", 6.046, 12.746, 1.333], ["Al", 6.473, 8.025, 1.511], ["Ni", 1.721, 8.024, 1.529], ["Al", 2.177, 3.306, 1.682], ["Ni", 6.919, 3.295, 1.709], ["Ni", 3.447, 11.676, 1.886], ["Al", 8.191, 11.675, 1.901], ["Ni", 8.625, 6.938, 2.071], ["Al", 3.885, 6.957, 2.086], ["Ni", 4.34, 2.209, 2.235], ["Al", 9.08, 2.222, 2.252], ["Ni", 0.853, 10.595, 2.453], ["Al", 5.594, 10.597, 2.478], ["Ni", 6.05, 5.858, 2.625], ["Al", 1.283, 5.878, 2.678], ["Ni", 1.745, 1.129, 2.797], ["Al", 6.479, 1.127, 2.825], ["Ni", 7.75, 9.516, 3.024], ["Al", 3.025, 9.524, 3.025], ["Ni", 3.458, 4.812, 3.204], ["Al", 8.213, 4.788, 3.214], ["Ni", 8.63, 0.063, 3.385], ["Al", 3.895, 0.053, 3.386], ["Al", 9.905, 8.42, 3.574], ["Ni", 5.17, 8.436, 3.608], ["Al", 5.632, 3.696, 3.757], ["Ni", 0.883, 3.696, 3.768], ["Al", 2.132, 12.084, 3.968], ["Ni", 6.87, 12.066, 4.012], ["Al", 7.323, 7.346, 4.146], ["Ni", 2.583, 7.375, 4.182], ["Al", 3.042, 2.628, 4.273], ["Ni", 7.786, 2.6, 4.331], ["Al", 9.054, 11.006, 4.516], ["Ni", 4.307, 11.027, 4.585], ["Al", 4.727, 6.296, 4.734], ["Ni", 9.437, 6.295, 4.812], ["Al", 0.448, 1.511, 4.864], ["Ni", 5.222, 1.489, 4.902], ["Ni", 1.702, 9.913, 5.024], ["Al", 6.421, 9.925, 5.125], ["Ni", 6.936, 5.194, 5.287], ["Al", 2.149, 5.215, 5.316], ["Ni", 2.622, 0.484, 5.392], ["Al", 7.343, 0.438, 5.471], ["Ni", 8.587, 8.844, 5.618], ["Ni", 4.319, 4.131, 5.733], ["Al", 3.844, 8.835, 5.75], ["Al", 9.109, 4.106, 5.811], ["Ni", 6.019, 7.792, 6.129], ["Ni", 10.269, 12.489, 6.151], ["Al", 1.264, 7.743, 6.207], ["Al", 5.565, 12.469, 6.308], ["Ni", 1.74, 2.995, 6.352], ["Al", 6.504, 3.026, 6.413], ["Ni", 7.739, 11.358, 6.538], ["Al", 2.977, 11.445, 6.541], ["Al", 3.959, 2.003, 6.818], ["Ni", 8.695, 1.953, 6.853], ["Ni", 3.39, 6.68, 6.953], ["Al", 8.141, 6.684, 7.013], ["Al", 9.968, 10.227, 7.092], ["Ni", 5.141, 10.238, 7.268], ["Al", 5.573, 5.519, 7.268], ["Ni", 0.838, 5.538, 7.384], ["Al", 1.451, 0.812, 7.47], ["Ni", 6.224, 0.899, 7.539], ["Al", 7.385, 9.312, 7.818], ["Al", 3.199, 4.313, 7.847], ["Ni", 7.963, 4.249, 7.877], ["Ni", 5.952, 7.564, 8.483], ["Al", 2.886, 9.741, 8.485], ["Al", 8.715, 12.269, 8.508], ["Ni", 1.423, 7.813, 8.531], ["Ni", 4.017, 12.125, 8.64], ["Ni", 1.542, 11.793, 8.688], ["Ni", 5.45, 3.285, 8.7], ["Al", 0.727, 3.349, 8.706], ["Ni", 9.148, 1.136, 9.012], ["Al", 4.409, 1.037, 9.093], ["Ni", 8.424, 7.524, 9.371], ["Al", 3.673, 7.34, 9.378], ["Al", 6.915, 5.551, 9.455], ["Ni", 2.106, 5.471, 9.463], ["Al", 6.207, 11.573, 9.495], ["Al", 9.704, 9.67, 9.662], ["Ni", 4.889, 9.529, 9.727], ["Al", 7.706, 2.846, 9.933], ["Ni", 2.995, 2.9, 9.966], ["Ni", 6.621, 0.623, 10.046], ["Al", 1.802, 0.604, 10.048], ["Ni", 9.114, 4.942, 10.288], ["Al", 4.376, 4.878, 10.359], ["Al", 7.021, 9.033, 10.654], ["Al", 0.887, 7.031, 10.703], ["Ni", 2.314, 9.019, 10.788], ["Ni", 5.633, 6.986, 10.822], ["Al", 3.458, 11.186, 10.843], ["Ni", 8.234, 11.211, 10.921], ["Al", 8.78, 0.136, 11.09], ["Ni", 0.479, 2.382, 11.125], ["Ni", 3.971, 0.094, 11.157], ["Al", 5.229, 2.358, 11.232], ["Al", 1.777, 4.408, 11.522], ["Ni", 6.538, 4.443, 11.547], ["Ni", 3.095, 6.514, 11.734], ["Al", 7.876, 6.567, 11.746], ["Ni", 9.131, 8.731, 11.872], ["Al", 4.404, 8.66, 11.934], ["Ni", 5.721, 10.75, 11.988], ["Al", 0.965, 10.763, 12.049], ["Al", 6.995, 12.868, 12.235], ["Ni", 7.422, 1.902, 12.302], ["Ni", 2.277, 12.845, 12.31], ["Al", 2.654, 1.886, 12.342], ["Al", 8.717, 3.974, 12.571], ["Ni", 3.96, 3.957, 12.648], ["Ni", 0.52, 6.044, 12.881], ["Al", 5.259, 6.044, 12.931], ["Ni", 6.562, 8.196, 13.033], ["Al", 1.792, 8.183, 13.046], ["Ni", 3.093, 10.295, 13.162], ["Al", 7.841, 10.306, 13.192], ["Ni", 9.162, 12.407, 13.343], ["Al", 4.407, 12.375, 13.381], ["Al", 9.568, 1.442, 13.482], ["Ni", 4.783, 1.413, 13.501], ["Ni", 1.377, 3.501, 13.758], ["Al", 6.124, 3.491, 13.771], ["Al", 2.679, 5.601, 13.994], ["Ni", 7.453, 5.582, 13.995], ["Ni", 3.952, 7.73, 14.152], ["Al", 8.719, 7.723, 14.157], ["Al", 5.264, 9.845, 14.316], ["Ni", 9.988, 9.83, 14.334], ["Ni", 6.559, 11.958, 14.483], ["Al", 1.798, 11.933, 14.514], ["Al", 6.97, 0.981, 14.642], ["Ni", 2.21, 0.961, 14.642], ["Ni", 8.29, 3.053, 14.863], ["Al", 3.532, 3.049, 14.898], ["Al", 9.593, 5.143, 15.123], ["Ni", 4.848, 5.125, 15.162], ["Al", 6.133, 7.256, 15.294], ["Ni", 1.38, 7.268, 15.297], ["Al", 2.672, 9.379, 15.459], ["Ni", 7.421, 9.379, 15.459]], "upper_crystal": {"fills_the_heights_above_A": 15.553, "vectors_A": [[-9.498, 0.0, 0.0], [-0.8635, -13.095, 0.0], [-3.4538, 2.1066, 0.1888]], "atoms_A": [["Ni", 4.831, 8.923, 16.592], ["Al", 2.672, 9.379, 15.459]]}}, "run_times": ["r²SCAN relaxation of the bulk, in our DFT code (2 atoms): 6 s on 16 vCPUs (AMD EPYC).", "search for the boundary's low forms, on the learned potentials NEP89, PET-MAD-XS and PET-MAD, 5 runs: 7,913 to 7,986 s each on 32 vCPUs (AMD EPYC, Intel Xeon).", "anneals by molecular dynamics, and relaxations with a learned potential, and not DFT, 3 runs (318 to 332 atoms): 352 to 490 s each on one shared H100.", "r²SCAN relaxation of a form of the boundary, in our DFT code, 16 runs (318 to 332 atoms): 13 to 18 s each on one H100.", "r²SCAN single points of the grains' perfect crystals, in our DFT code (2 atoms): 7 s on one H100.", "r²SCAN single point of the bicrystal, in our DFT code, 2 runs (320 to 332 atoms): 72 s each on one H100.", "r²SCAN single points of the grains' perfect crystals, in our DFT code (2 atoms): 41 s on 16 vCPUs (AMD EPYC).", "PBEsol relaxation of the bulk, in our DFT code (2 atoms): 6 s on 16 vCPUs (AMD EPYC).", "PBEsol single point of the bicrystal, in our DFT code (320 atoms): 31 s on one H100.", "PBEsol single points of the grains' perfect crystals, in our DFT code (2 atoms): 49 s on 16 vCPUs (Intel Xeon 6975P-C).", "RPBE relaxation of the bulk, in our DFT code (2 atoms): 6 s on 16 vCPUs (AMD EPYC).", "RPBE single point of the bicrystal, in our DFT code (320 atoms): 32 s on one H100.", "RPBE single points of the grains' perfect crystals, in our DFT code (2 atoms): 56 s on 16 vCPUs (Intel Xeon Platinum 8488C).", "r²SCAN transmission in our DFT code, 2 runs (478 to 482 atoms): 260 to 316 s each on one H100.", "PBEsol transmission in our DFT code (478 atoms): 231 s on one H100.", "LAK transmission in our DFT code (478 atoms): 649 s on one H100."]}